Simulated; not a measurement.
{"formula": "Ba2Zn4Sn3Bi", "space_group": "P-4m2", "property": "relaxed structure and formation energy", "method": {"name": "r²SCAN", "program": "dft", "known_error": "On alloys and other crystals with few anions or none in our tests, it missed measured formation enthalpies by 0.05 eV per atom and volumes by 1.5% on average. Its competing phases and elements may have used any of our builds. Put on one zero, their energies agreed within 0.13 meV per atom in nine of ten, but about one magnetic run in fifty ended in another state."}, "notes": ["A learned potential took the relaxation's first steps, and DFT finished it. No distortion of lower symmetry was looked for, except any that an order of spins or orbitals brings, so the crystal may be unstable against one.", "The values with spin–orbit coupling rest on a further run, with no atom moved. All the others leave it out.", "The hull is built from a list of measured and predicted phases of these elements, in the same method. Most of those were relaxed by a learned potential and then loosely by DFT, which in a few left the potential's cell as it was.", "Without spin–orbit coupling, which lowers free atoms of Tl, Pb, Bi and Po, the cohesive energy is too high.", "The states at the Fermi level are averaged over about 0.1 eV.", "A label such as Zn1 counts that element's sites, in the structure's order.", "Our list of phases has no other structure of this formula, so none was compared.", "r²SCAN puts grey tin, the reference for Sn, about 0.1 eV per atom too far below white tin, the metal (against the real difference in Mehl et al., arXiv:2010.07168). So a metal's formation energy can be about 0.1 eV too high for each Sn atom, as our fit to measured intermetallics also finds, with a wide scatter. That changes its energy above the hull only where elemental Sn is a competing phase."], "values": {"formation_energy_eV_per_atom": -0.462, "energy_above_hull_meV_per_atom": 17, "cohesive_energy_eV_per_atom": 2.66, "band_gap_eV": 0.0, "states_at_fermi_level_per_eV_per_atom": 0.2, "unenhanced_sommerfeld_coefficient_mJ_per_K2_per_mol_of_atoms": 0.47, "density_g_per_cm3": 6.93, "volume_Å3_per_atom": 26.38, "magnetic_order": "none", "formation_energy_with_spin_orbit_eV_per_atom": -0.457, "band_gap_with_spin_orbit_eV": 0.0, "states_at_fermi_level_with_spin_orbit_per_eV_per_atom": 0.19, "dimensions_of_bonding": 3, "is_polar": false, "nearest_neighbours_Å": {"Zn–Sn": 2.65, "Zn–Bi": 2.87, "Ba–Zn": 3.6}, "neighbours": {"Ba": "8 Zn (4 at 3.60 and 4 at 3.72 Å), 6 Sn (4 at 3.67 and 2 at 3.80 Å) and 2 Bi at 3.80 Å [1 more Sn at 4.03 Å]", "Zn1 and Zn2": "4 Sn at 2.80 Å, 4 Zn at 3.44 Å and 4 Ba at 3.60 Å", "Zn3": "3 Sn (1 at 2.65 and 2 at 2.87 Å), 2 Bi at 2.87 Å and 4 Ba at 3.72 Å", "Sn1": "4 Zn at 2.87 Å, 4 Bi at 3.44 Å and 4 Ba at 3.80 Å [distorted cuboctahedron]", "Sn2": "5 Zn (1 at 2.65 and 4 at 2.80 Å) and 4 Ba at 3.67 Å [1 more Ba at 4.03 Å]", "Bi": "4 Zn at 2.87 Å, 4 Sn at 3.44 Å and 4 Ba at 3.80 Å [distorted cuboctahedron]"}, "lowest_mixture_of_other_formulas": [{"formula": "BaZn2Sn2", "space_group": "P4/nmm", "share_of_atoms": 0.432, "formation_energy_eV_per_atom": -0.467, "structure_is_from": "the Materials Project"}, {"formula": "Ba2ZnBi2", "space_group": "Ibam", "share_of_atoms": 0.25, "formation_energy_eV_per_atom": -0.941, "structure_is_from": "the Materials Project"}, {"formula": "BaZn13", "space_group": "Fm-3c", "share_of_atoms": 0.191, "formation_energy_eV_per_atom": -0.216, "structure_is_from": "the Materials Project"}, {"formula": "Sn", "share_of_atoms": 0.127}], "energy_above_that_mixture_meV_per_atom": 17}, "structure": {"cell": {"a": 4.871, "c": 11.118}, "sites": [["Ba", "2g", 0, 0.5, 0.2379], ["Zn", "1a", 0, 0, 0], ["Zn", "1b", 0.5, 0.5, 0], ["Zn", "2g", 0, 0.5, 0.6367], ["Sn", "1c", 0.5, 0.5, 0.5], ["Sn", "2g", 0, 0.5, 0.8753], ["Bi", "1d", 0, 0, 0.5]], "relaxed_in": "r²SCAN", "before_relaxation": {"source": "a calculated one from the Alexandria database", "space_group": "P-4m2", "cell": {"a": 4.91, "c": 11.281}, "sites": [["Ba", "2g", 0, 0.5, 0.2388], ["Zn", "1a", 0, 0, 0], ["Zn", "1b", 0.5, 0.5, 0], ["Zn", "2g", 0, 0.5, 0.6375], ["Sn", "1c", 0.5, 0.5, 0.5], ["Sn", "2g", 0, 0.5, 0.8756], ["Bi", "1d", 0, 0, 0.5]]}}, "notes_on_the_results": {"notes": ["The formation energy is relative to bcc Ba, hcp Zn, grey Sn and rhombohedral Bi.", "No lower state came from starting with parallel spins."]}, "run_times": {"relaxation_and_ground_state": ["The learned potential PET-MAD, first guess at the structure, which DFT may not use (10 atoms): 16 s on 4 vCPUs (AMD EPYC).", "r²SCAN single point, 5 runs (10 atoms): from 10 s (128 k-points, light settings) to 25 s (384 k-points) on 4 vCPUs (AMD EPYC), summing to 85 s.", "r²SCAN relaxation (10 atoms, 144 k-points, 5 steps): 12 s on 16 vCPUs (AMD EPYC).", "r²SCAN single point with band energies (10 atoms, 192 k-points, bands at 104 k-points): 22 s on 16 vCPUs (AMD EPYC).", "r²SCAN single point with density of states (10 atoms, 72 k-points, 576-point k-mesh for the density of states): 32 s on 4 vCPUs (AMD EPYC).", "r²SCAN+SOC single point with density of states (10 atoms, 72 k-points, 576-point k-mesh for the density of states): 30 s on 16 vCPUs (AMD EPYC).", "Together these used 26 vCPU-minutes."]}}